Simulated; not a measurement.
{"material": "amorphous Be₀.₈Al₀.₂O₁.₁ on 4H-SiC", "family": "amorphous insulators on GaN and silicon carbide", "design": {"channel": "4H-SiC", "host": "Be", "guest": "Al", "share": 0.2, "nitrogen": 0}, "what": "one periodic stack of amorphous Be₀.₈Al₀.₂O₁.₁ and 4H-SiC(0001), with two interfaces", "formula": "Al12Be48C120H24O78Si120", "method": "Quenched from the melt with the learned potential PET-MAD, and partly relaxed in r²SCAN with the channel's inner planes held. The barriers use this stack's line-up, HSE06 edges for the channel, and dielectric-dependent PBE0 edges for the vibrating glass. The channel is two mirrored halves, whose backs are capped with hydrogen and face each other across a gap.", "check_against_measurements": {"summary": "Barriers for holes were compared with 18 photoemission values from three groups, mostly of simple oxides on GaN. A change of insulator within one group's values was 0.63 eV off, against 1.03 eV for predicting no change, but among the metal oxides alone it was hardly better than predicting no change. Barriers for electrons failed the same check (1.6 eV off, no better than no change), and oxynitrides, the interface's own dipole and the other properties are unchecked.", "properties": {"barrier for holes": {"bar": "missed, with an error in a change of 0.63 eV, where 0.5 was allowed and predicting no change gives 1.03", "least_change_taken_as_resolved": "0.65 eV"}}, "failed": {"barrier for electrons": "an error in a change of 1.63 eV, against a bar of 0.50 and 1.60 for predicting no change"}}, "known_limit": "Against 12 measured cases on GaN and SiC, ten of this method's conduction edges were within about 0.8 eV, as often high as low. MgO's was about 3 eV too low, and that of an oxide of Al and Ti 1.5 eV too high. So a change in the barrier for electrons between insulators was no better than predicting none.", "caveats": ["By our own rule, a cell is partly crystallised if its cations' strongest Bragg peak is over half a perfect crystal's. Glassy ones have 0.15 to 0.4 of it, and some lie between.", "The hybrid's gaps of these glasses can miss those of real films by about 2 eV either way. Silica's is 9.9 eV against a measured 8.9 (Afanas'ev and Stesmans, 2000), and MgO's barriers on GaN are 2.3 eV for holes and 0.1 for electrons, against a measured 1.2 and 2.8 (Supardan and colleagues, 2019)."], "quench_ps": 14.7, "partly_crystallised": false, "strongest_bragg_peak_of_the_cations": 0.201, "barriers_ev": {"electrons": 2.632, "holes": 2.231}, "r2scan_gap_at_one_k_point_ev": 3.055, "largest_force_left_ev_angstrom": 0.128, "structure_from_learned_potential": {"lattice_angstrom": [[9.228, 5.328, 0.0], [-9.228, 5.328, 0.0], [0.0, 0.0, 43.744]], "sites_fractional": [["Si", 0.0022, 0.4975, 0.6262], ["Si", 0.1645, 0.8302, 0.6274], ["Si", 0.0003, 0.0075, 0.6268], ["Si", 0.1694, 0.3334, 0.6249], ["Si", 0.33, 0.6655, 0.6263], ["Si", 0.3274, 0.166, 0.6278], ["Si", 0.5031, 0.5088, 0.6255], ["Si", 0.6729, 0.8387, 0.625], ["Si", 0.5014, 0.0062, 0.6278], ["Si", 0.6664, 0.3348, 0.6259], ["Si", 0.8279, 0.6633, 0.627], ["Si", 0.837, 0.172, 0.6256], ["C", 0.1654, 0.6659, 0.6117], ["C", 0.3312, 0.9997, 0.6133], ["C", 0.1658, 0.1674, 0.6108], ["C", 0.3342, 0.5023, 0.6114], ["C", 0.4998, 0.835, 0.6142], ["C", 0.499, 0.3359, 0.6135], ["C", 0.6687, 0.67, 0.6107], ["C", 0.8348, 0.0055, 0.611], ["C", 0.6686, 0.1701, 0.612], ["C", 0.8354, 0.5008, 0.6129], ["C", 0.9973, 0.8344, 0.6146], ["C", 0.0029, 0.3349, 0.6113], ["Si", 0.1665, 0.6665, 0.5687], ["Si", 0.3327, 0.9998, 0.5696], ["Si", 0.1664, 0.1665, 0.5685], ["Si", 0.3335, 0.5004, 0.5685], ["Si", 0.4996, 0.8337, 0.5695], ["Si", 0.4994, 0.3334, 0.5694], ["Si", 0.6672, 0.6671, 0.5683], ["Si", 0.8338, 0.0012, 0.5684], ["Si", 0.6669, 0.1671, 0.5689], ["Si", 0.8338, 0.5002, 0.569], ["Si", 0.9995, 0.8337, 0.5698], ["Si", 0.0004, 0.3334, 0.5684], ["C", 0.1667, 0.5, 0.5546], ["C", 0.3333, 0.8333, 0.5546], ["C", 0.1667, 1.0, 0.5546], ["C", 0.3333, 0.3333, 0.5546], ["C", 0.5, 0.6667, 0.5546], ["C", 0.5, 0.1667, 0.5546], ["C", 0.6667, 0.5, 0.5546], ["C", 0.8333, 0.8333, 0.5546], ["C", 0.6667, 1.0, 0.5546], ["C", 0.8333, 0.3333, 0.5546], ["C", 0.0, 0.6667, 0.5546], ["C", 0.0, 0.1667, 0.5546], ["Si", 0.1667, 0.5, 0.5113], ["Si", 0.3333, 0.8333, 0.5113], ["Si", 0.1667, 1.0, 0.5113], ["Si", 0.3333, 0.3333, 0.5113], ["Si", 0.5, 0.6667, 0.5113], ["Si", 0.5, 0.1667, 0.5113], ["Si", 0.6667, 0.5, 0.5113], ["Si", 0.8333, 0.8333, 0.5113], ["Si", 0.6667, 1.0, 0.5113], ["Si", 0.8333, 0.3333, 0.5113], ["Si", 0.0, 0.6667, 0.5113], ["Si", 0.0, 0.1667, 0.5113], ["C", 0.1667, 0.6667, 0.4969], ["C", 0.3333, 0.0, 0.4969], ["C", 0.1667, 0.1667, 0.4969], ["C", 0.3333, 0.5, 0.4969], ["C", 0.5, 0.8333, 0.4969], ["C", 0.5, 0.3333, 0.4969], ["C", 0.6667, 0.6667, 0.4969], ["C", 0.8333, 0.0, 0.4969], ["C", 0.6667, 0.1667, 0.4969], ["C", 0.8333, 0.5, 0.4969], ["C", 0.0, 0.8333, 0.4969], ["C", 0.0, 0.3333, 0.4969], ["Si", 0.1667, 0.6667, 0.4538], ["Si", 0.3333, 0.0, 0.4538], ["Si", 0.1667, 0.1667, 0.4538], ["Si", 0.3333, 0.5, 0.4538], ["Si", 0.5, 0.8333, 0.4538], ["Si", 0.5, 0.3333, 0.4538], ["Si", 0.6667, 0.6667, 0.4538], ["Si", 0.8333, 0.0, 0.4538], ["Si", 0.6667, 0.1667, 0.4538], ["Si", 0.8333, 0.5, 0.4538], ["Si", 0.0, 0.8333, 0.4538], ["Si", 0.0, 0.3333, 0.4538], ["C", 1.0, 0.5, 0.4395], ["C", 0.1667, 0.8333, 0.4395], ["C", 0.0, 0.0, 0.4395], ["C", 0.1667, 0.3333, 0.4395], ["C", 0.3333, 0.6667, 0.4395], ["C", 0.3333, 0.1667, 0.4395], ["C", 0.5, 0.5, 0.4395], ["C", 0.6667, 0.8333, 0.4395], ["C", 0.5, 1.0, 0.4395], ["C", 0.6667, 0.3333, 0.4395], ["C", 0.8333, 0.6667, 0.4395], ["C", 0.8333, 0.1667, 0.4395], ["Si", 1.0, 0.5, 0.3962], ["Si", 0.1667, 0.8333, 0.3962], ["Si", 0.0, 0.0, 0.3962], ["Si", 0.1667, 0.3333, 0.3962], ["Si", 0.3333, 0.6667, 0.3962], ["Si", 0.3333, 0.1667, 0.3962], ["Si", 0.5, 0.5, 0.3962], ["Si", 0.6667, 0.8333, 0.3962], ["Si", 0.5, 1.0, 0.3962], ["Si", 0.6667, 0.3333, 0.3962], ["Si", 0.8333, 0.6667, 0.3962], ["Si", 0.8333, 0.1667, 0.3962], ["C", 0.1667, 0.6667, 0.3818], ["C", 0.3333, 0.0, 0.3818], ["C", 0.1667, 0.1667, 0.3818], ["C", 0.3333, 0.5, 0.3818], ["C", 0.5, 0.8333, 0.3818], ["C", 0.5, 0.3333, 0.3818], ["C", 0.6667, 0.6667, 0.3818], ["C", 0.8333, 0.0, 0.3818], ["C", 0.6667, 0.1667, 0.3818], ["C", 0.8333, 0.5, 0.3818], ["C", 0.0, 0.8333, 0.3818], ["C", 0.0, 0.3333, 0.3818], ["H", 0.1667, 0.6667, 0.3574], ["H", 0.3333, 0.0, 0.3574], ["H", 0.1667, 0.1667, 0.3574], ["H", 0.3333, 0.5, 0.3574], ["H", 0.5, 0.8333, 0.3574], ["H", 0.5, 0.3333, 0.3574], ["H", 0.6667, 0.6667, 0.3574], ["H", 0.8333, 0.0, 0.3574], ["H", 0.6667, 0.1667, 0.3574], ["H", 0.8333, 0.5, 0.3574], ["H", 0.0, 0.8333, 0.3574], ["H", 0.0, 0.3333, 0.3574], ["Si", 0.998, 0.5039, 0.0006], ["Si", 0.1607, 0.8333, 0.9991], ["Si", 0.0021, 0.0042, 0.9989], ["Si", 0.1742, 0.3379, 0.9982], ["Si", 0.3344, 0.675, 0.9984], ["Si", 0.3305, 0.1681, 0.0033], ["Si", 0.5036, 0.5033, 0.0019], ["Si", 0.6664, 0.8292, 0.9978], ["Si", 0.4971, 0.0038, 0.9999], ["Si", 0.6661, 0.3364, 0.0032], ["Si", 0.8315, 0.6674, 0.001], ["Si", 0.834, 0.1727, 0.9985], ["C", 0.1653, 0.6694, 0.0138], ["C", 0.3288, 0.9987, 0.0146], ["C", 0.1654, 0.1706, 0.015], ["C", 0.3356, 0.5059, 0.0133], ["C", 0.5033, 0.8382, 0.013], ["C", 0.499, 0.3349, 0.0161], ["C", 0.6675, 0.6688, 0.0152], ["C", 0.8316, 0.0023, 0.0117], ["C", 0.6665, 0.1678, 0.0144], ["C", 0.8329, 0.5026, 0.0161], ["C", 0.998, 0.8355, 0.0143], ["C", 0.0038, 0.3369, 0.0125], ["Si", 0.1664, 0.6673, 0.0572], ["Si", 0.332, 0.9988, 0.0578], ["Si", 0.1659, 0.1674, 0.0578], ["Si", 0.3332, 0.5011, 0.0571], ["Si", 0.501, 0.8343, 0.0569], ["Si", 0.5, 0.3338, 0.0587], ["Si", 0.6669, 0.6674, 0.058], ["Si", 0.8326, 0.0003, 0.0565], ["Si", 0.6668, 0.1661, 0.0577], ["Si", 0.8337, 0.5009, 0.0584], ["Si", 0.9999, 0.8338, 0.0575], ["Si", 0.0011, 0.3338, 0.0569], ["C", 0.1667, 0.5, 0.0718], ["C", 0.3333, 0.8333, 0.0718], ["C", 0.1667, 1.0, 0.0718], ["C", 0.3333, 0.3333, 0.0718], ["C", 0.5, 0.6667, 0.0718], ["C", 0.5, 0.1667, 0.0718], ["C", 0.6667, 0.5, 0.0718], ["C", 0.8333, 0.8333, 0.0718], ["C", 0.6667, 1.0, 0.0718], ["C", 0.8333, 0.3333, 0.0718], ["C", 0.0, 0.6667, 0.0718], ["C", 0.0, 0.1667, 0.0718], ["Si", 0.1667, 0.5, 0.1151], ["Si", 0.3333, 0.8333, 0.1151], ["Si", 0.1667, 1.0, 0.1151], ["Si", 0.3333, 0.3333, 0.1151], ["Si", 0.5, 0.6667, 0.1151], ["Si", 0.5, 0.1667, 0.1151], ["Si", 0.6667, 0.5, 0.1151], ["Si", 0.8333, 0.8333, 0.1151], ["Si", 0.6667, 1.0, 0.1151], ["Si", 0.8333, 0.3333, 0.1151], ["Si", 0.0, 0.6667, 0.1151], ["Si", 0.0, 0.1667, 0.1151], ["C", 0.1667, 0.6667, 0.1295], ["C", 0.3333, 0.0, 0.1295], ["C", 0.1667, 0.1667, 0.1295], ["C", 0.3333, 0.5, 0.1295], ["C", 0.5, 0.8333, 0.1295], ["C", 0.5, 0.3333, 0.1295], ["C", 0.6667, 0.6667, 0.1295], ["C", 0.8333, 0.0, 0.1295], ["C", 0.6667, 0.1667, 0.1295], ["C", 0.8333, 0.5, 0.1295], ["C", 0.0, 0.8333, 0.1295], ["C", 0.0, 0.3333, 0.1295], ["Si", 0.1667, 0.6667, 0.1727], ["Si", 0.3333, 0.0, 0.1727], ["Si", 0.1667, 0.1667, 0.1727], ["Si", 0.3333, 0.5, 0.1727], ["Si", 0.5, 0.8333, 0.1727], ["Si", 0.5, 0.3333, 0.1727], ["Si", 0.6667, 0.6667, 0.1727], ["Si", 0.8333, 0.0, 0.1727], ["Si", 0.6667, 0.1667, 0.1727], ["Si", 0.8333, 0.5, 0.1727], ["Si", 0.0, 0.8333, 0.1727], ["Si", 0.0, 0.3333, 0.1727], ["C", 1.0, 0.5, 0.1869], ["C", 0.1667, 0.8333, 0.1869], ["C", 0.0, 0.0, 0.1869], ["C", 0.1667, 0.3333, 0.1869], ["C", 0.3333, 0.6667, 0.1869], ["C", 0.3333, 0.1667, 0.1869], ["C", 0.5, 0.5, 0.1869], ["C", 0.6667, 0.8333, 0.1869], ["C", 0.5, 1.0, 0.1869], ["C", 0.6667, 0.3333, 0.1869], ["C", 0.8333, 0.6667, 0.1869], ["C", 0.8333, 0.1667, 0.1869], ["Si", 1.0, 0.5, 0.2302], ["Si", 0.1667, 0.8333, 0.2302], ["Si", 0.0, 0.0, 0.2302], ["Si", 0.1667, 0.3333, 0.2302], ["Si", 0.3333, 0.6667, 0.2302], ["Si", 0.3333, 0.1667, 0.2302], ["Si", 0.5, 0.5, 0.2302], ["Si", 0.6667, 0.8333, 0.2302], ["Si", 0.5, 1.0, 0.2302], ["Si", 0.6667, 0.3333, 0.2302], ["Si", 0.8333, 0.6667, 0.2302], ["Si", 0.8333, 0.1667, 0.2302], ["C", 0.1667, 0.6667, 0.2447], ["C", 0.3333, 0.0, 0.2447], ["C", 0.1667, 0.1667, 0.2447], ["C", 0.3333, 0.5, 0.2447], ["C", 0.5, 0.8333, 0.2447], ["C", 0.5, 0.3333, 0.2447], ["C", 0.6667, 0.6667, 0.2447], ["C", 0.8333, 0.0, 0.2447], ["C", 0.6667, 0.1667, 0.2447], ["C", 0.8333, 0.5, 0.2447], ["C", 0.0, 0.8333, 0.2447], ["C", 0.0, 0.3333, 0.2447], ["H", 0.1667, 0.6667, 0.2691], ["H", 0.3333, 0.0, 0.2691], ["H", 0.1667, 0.1667, 0.2691], ["H", 0.3333, 0.5, 0.2691], ["H", 0.5, 0.8333, 0.2691], ["H", 0.5, 0.3333, 0.2691], ["H", 0.6667, 0.6667, 0.2691], ["H", 0.8333, 0.0, 0.2691], ["H", 0.6667, 0.1667, 0.2691], ["H", 0.8333, 0.5, 0.2691], ["H", 0.0, 0.8333, 0.2691], ["H", 0.0, 0.3333, 0.2691], ["O", 0.3371, 0.6988, 0.9621], ["Be", 0.1645, 0.0802, 0.8417], ["Al", 0.1429, 0.6503, 0.7515], ["Be", 0.5949, 0.1773, 0.6808], ["O", 0.6447, 0.5983, 0.9113], ["Be", 0.0281, 0.8301, 0.7515], ["Be", 0.4489, 0.2245, 0.8496], ["O", 0.3009, 0.3098, 0.7654], ["O", 0.2938, 0.8659, 0.8203], ["Be", 0.9625, 0.334, 0.6831], ["Be", 0.1661, 0.8397, 0.8407], ["Be", 0.7309, 0.597, 0.8751], ["O", 0.1124, 0.1504, 0.8168], ["Al", 0.6898, 0.3321, 0.7411], ["O", 0.692, 0.7184, 0.7126], ["Be", 0.9859, 0.7809, 0.8891], ["Al", 0.4879, 0.5439, 0.8871], ["O", 0.3113, 0.075, 0.7862], ["O", 0.8403, 0.2053, 0.9607], ["O", 0.7093, 0.8479, 0.6617], ["O", 0.4809, 0.272, 0.9228], ["O", 0.7779, 0.2103, 0.8734], ["O", 0.0261, 0.2736, 0.9131], ["O", 0.0127, 0.4856, 0.6644], ["O", 0.1583, 0.1761, 0.7139], ["O", 0.5132, 0.9418, 0.8585], ["Be", 0.68, 0.8915, 0.9307], ["Be", 0.8396, 0.0129, 0.6765], ["O", 0.1541, 0.7911, 0.6639], ["O", 0.2883, 0.6367, 0.7633], ["Be", 0.454, 0.8142, 0.8847], ["Be", 0.4593, 0.9488, 0.8256], ["O", 0.2906, 0.75, 0.9027], ["O", 0.0097, 0.5349, 0.8215], ["O", 0.1841, 0.3374, 0.663], ["O", 0.6771, 0.3364, 0.9661], ["O", 0.8369, 0.9987, 0.9223], ["Al", 0.9668, 0.3059, 0.8773], ["Be", 0.7173, 0.3182, 0.8803], ["O", 0.7377, 0.4907, 0.7179], ["O", 0.8043, 0.489, 0.8695], ["Be", 0.6698, 0.6407, 0.9464], ["O", 0.8066, 0.0828, 0.8099], ["O", 0.8562, 0.1805, 0.6636], ["Be", 0.8705, 0.8751, 0.7722], ["O", 0.8534, 0.7535, 0.8678], ["Be", 0.3911, 0.1362, 0.8936], ["O", 0.3364, 0.1778, 0.966], ["O", 0.2998, 0.1635, 0.664], ["O", 0.7319, 0.8907, 0.7626], ["O", 0.0793, 0.9162, 0.8335], ["O", 0.9996, 0.0374, 0.664], ["Be", 0.6751, 0.6954, 0.6778], ["O", 0.5806, 0.5129, 0.8563], ["O", 0.516, 0.0353, 0.664], ["O", 0.0469, 0.9186, 0.9108], ["O", 0.7762, 0.3681, 0.9177], ["Al", 0.7037, 0.8964, 0.8026], ["Be", 0.1667, 0.1717, 0.6783], ["O", 0.557, 0.0845, 0.8032], ["O", 0.0372, 0.3218, 0.7855], ["O", 0.9614, 0.5077, 0.7633], ["O", 0.4746, 0.0108, 0.9625], ["Be", 0.9761, 0.6599, 0.9497], ["O", 0.3335, 0.4161, 0.9106], ["O", 0.6651, 0.7937, 0.9606], ["Be", 0.0805, 0.0252, 0.7263], ["Be", 0.8299, 0.3526, 0.9512], ["O", 0.8497, 0.7222, 0.7587], ["Be", 0.9119, 0.8256, 0.8371], ["O", 0.2985, 0.143, 0.8646], ["Be", 0.9553, 0.3553, 0.7602], ["Be", 0.9753, 0.5634, 0.8545], ["Be", 0.6165, 0.0954, 0.8681], ["Be", 0.4701, 0.3943, 0.7702], ["O", 0.7891, 0.0059, 0.7105], ["O", 0.7866, 0.632, 0.6642], ["Be", 0.157, 0.6407, 0.6783], ["Be", 0.8971, 0.506, 0.9004], ["Be", 0.7144, 0.1422, 0.7941], ["O", 0.5212, 0.7776, 0.8101], ["O", 0.0174, 0.0151, 0.9626], ["O", 0.0567, 0.8777, 0.7162], ["O", 0.4551, 0.6748, 0.871], ["Al", 0.3878, 0.8438, 0.9355], ["O", 0.5056, 0.2981, 0.8196], ["O", 0.0275, 0.4923, 0.8835], ["O", 0.7658, 0.5358, 0.8056], ["O", 0.1365, 0.8177, 0.9611], ["O", 0.3384, 0.4671, 0.7175], ["O", 0.9521, 0.3159, 0.718], ["O", 0.5493, 0.3062, 0.7639], ["Be", 0.9002, 0.1544, 0.9326], ["O", 0.2091, 0.3426, 0.9606], ["O", 0.9707, 0.5052, 0.9632], ["Al", 0.4128, 0.6177, 0.7844], ["Be", 0.9079, 0.5331, 0.7961], ["O", 0.52, 0.4989, 0.9641], ["Al", 0.1904, 0.1401, 0.7828], ["O", 0.9844, 0.6582, 0.9149], ["Al", 0.3811, 0.3454, 0.9434], ["O", 0.1399, 0.6783, 0.7117], ["O", 0.138, 0.7996, 0.7681], ["Be", 0.4826, 0.1851, 0.7925], ["O", 0.6489, 0.1927, 0.7132], ["Al", 0.337, 0.4996, 0.6806], ["Be", 0.7223, 0.8608, 0.7282], ["O", 0.3026, 0.6378, 0.6644], ["Be", 0.6387, 0.3518, 0.9329], ["O", 0.5479, 0.1999, 0.8737], ["Al", 0.7869, 0.1564, 0.7251], ["O", 0.3064, 0.5407, 0.819], ["Be", 0.251, 0.912, 0.7903], ["O", 0.55, 0.5629, 0.779], ["O", 0.5092, 0.548, 0.6628], ["O", 0.3257, 0.0066, 0.9192], ["Be", 0.4164, 0.1143, 0.9452], ["O", 0.0851, 0.7302, 0.8657], ["Be", 0.4269, 0.6696, 0.8371], ["Be", 0.7361, 0.4849, 0.6828], ["O", 0.8126, 0.814, 0.8083], ["Be", 0.7577, 0.6402, 0.7299], ["Be", 0.1201, 0.8033, 0.6985], ["Be", 0.624, 0.4538, 0.8272], ["Al", 0.1165, 0.4493, 0.8158], ["Be", 0.9878, 0.1956, 0.8135], ["O", 0.6676, 0.3364, 0.6642], ["O", 0.7745, 0.232, 0.7625], ["Be", 0.9599, 0.9663, 0.9301], ["Be", 0.1658, 0.9212, 0.9303], ["O", 0.5494, 0.8841, 0.9162], ["O", 0.0373, 0.3057, 0.8426], ["Be", 0.2591, 0.3211, 0.7317], ["Be", 0.7319, 0.643, 0.7881], ["Be", 0.1332, 0.6662, 0.8933], ["O", 0.8263, 0.6596, 0.963], ["O", 0.0351, 0.9942, 0.7619], ["Be", 0.1801, 0.3648, 0.9253]]}, "structure_after_r2scan": {"lattice_angstrom": [[9.228, 5.328, 0.0], [-9.228, 5.328, 0.0], [0.0, 0.0, 43.744]], "sites_fractional": [["Si", 0.0014, 0.4951, 0.6261], ["Si", 0.165, 0.8276, 0.6276], ["Si", 0.0002, 0.0043, 0.6266], ["Si", 0.1689, 0.3309, 0.6249], ["Si", 0.3301, 0.663, 0.6264], ["Si", 0.3271, 0.1633, 0.6278], ["Si", 0.5026, 0.5061, 0.6254], ["Si", 0.6723, 0.8356, 0.6251], ["Si", 0.5012, 0.0038, 0.6278], ["Si", 0.6658, 0.3321, 0.6258], ["Si", 0.8275, 0.6605, 0.6269], ["Si", 0.8361, 0.1689, 0.6256], ["C", 0.1655, 0.6637, 0.6117], ["C", 0.3311, 0.9973, 0.6133], ["C", 0.1656, 0.1652, 0.6107], ["C", 0.3338, 0.4999, 0.6114], ["C", 0.4997, 0.8328, 0.6142], ["C", 0.4987, 0.3337, 0.6135], ["C", 0.6683, 0.6675, 0.6107], ["C", 0.8342, 0.0026, 0.6111], ["C", 0.6683, 0.1678, 0.6118], ["C", 0.8349, 0.4984, 0.6127], ["C", 0.9976, 0.8318, 0.6147], ["C", 0.0023, 0.3324, 0.6114], ["Si", 0.1665, 0.6661, 0.5689], ["Si", 0.3326, 0.9994, 0.5697], ["Si", 0.1663, 0.1662, 0.5685], ["Si", 0.3334, 0.5, 0.5685], ["Si", 0.4995, 0.8332, 0.5697], ["Si", 0.4992, 0.3331, 0.5695], ["Si", 0.6671, 0.6668, 0.5683], ["Si", 0.8337, 0.0009, 0.5685], ["Si", 0.667, 0.1668, 0.5689], ["Si", 0.8339, 0.4999, 0.5691], ["Si", 0.9995, 0.8333, 0.5699], ["Si", 0.0004, 0.3331, 0.5685], ["C", 0.1667, 0.5, 0.5546], ["C", 0.3333, 0.8333, 0.5546], ["C", 0.1667, 1.0, 0.5546], ["C", 0.3333, 0.3333, 0.5546], ["C", 0.5, 0.6667, 0.5546], ["C", 0.5, 0.1667, 0.5546], ["C", 0.6667, 0.5, 0.5546], ["C", 0.8333, 0.8333, 0.5546], ["C", 0.6667, 1.0, 0.5546], ["C", 0.8333, 0.3333, 0.5546], ["C", 0.0, 0.6667, 0.5546], ["C", 0.0, 0.1667, 0.5546], ["Si", 0.1667, 0.5, 0.5113], ["Si", 0.3333, 0.8333, 0.5113], ["Si", 0.1667, 1.0, 0.5113], ["Si", 0.3333, 0.3333, 0.5113], ["Si", 0.5, 0.6667, 0.5113], ["Si", 0.5, 0.1667, 0.5113], ["Si", 0.6667, 0.5, 0.5113], ["Si", 0.8333, 0.8333, 0.5113], ["Si", 0.6667, 1.0, 0.5113], ["Si", 0.8333, 0.3333, 0.5113], ["Si", 0.0, 0.6667, 0.5113], ["Si", 0.0, 0.1667, 0.5113], ["C", 0.1667, 0.6667, 0.4969], ["C", 0.3333, 0.0, 0.4969], ["C", 0.1667, 0.1667, 0.4969], ["C", 0.3333, 0.5, 0.4969], ["C", 0.5, 0.8333, 0.4969], ["C", 0.5, 0.3333, 0.4969], ["C", 0.6667, 0.6667, 0.4969], ["C", 0.8333, 0.0, 0.4969], ["C", 0.6667, 0.1667, 0.4969], ["C", 0.8333, 0.5, 0.4969], ["C", 0.0, 0.8333, 0.4969], ["C", 0.0, 0.3333, 0.4969], ["Si", 0.1667, 0.6667, 0.4538], ["Si", 0.3333, 0.0, 0.4538], ["Si", 0.1667, 0.1667, 0.4538], ["Si", 0.3333, 0.5, 0.4538], ["Si", 0.5, 0.8333, 0.4538], ["Si", 0.5, 0.3333, 0.4538], ["Si", 0.6667, 0.6667, 0.4538], ["Si", 0.8333, 0.0, 0.4538], ["Si", 0.6667, 0.1667, 0.4538], ["Si", 0.8333, 0.5, 0.4538], ["Si", 0.0, 0.8333, 0.4538], ["Si", 0.0, 0.3333, 0.4538], ["C", 1.0, 0.5, 0.4395], ["C", 0.1667, 0.8333, 0.4395], ["C", 0.0, 0.0, 0.4395], ["C", 0.1667, 0.3333, 0.4395], ["C", 0.3333, 0.6667, 0.4395], ["C", 0.3333, 0.1667, 0.4395], ["C", 0.5, 0.5, 0.4395], ["C", 0.6667, 0.8333, 0.4395], ["C", 0.5, 1.0, 0.4395], ["C", 0.6667, 0.3333, 0.4395], ["C", 0.8333, 0.6667, 0.4395], ["C", 0.8333, 0.1667, 0.4395], ["Si", 1.0, 0.5, 0.3962], ["Si", 0.1667, 0.8333, 0.3962], ["Si", 0.0, 0.0, 0.3962], ["Si", 0.1667, 0.3333, 0.3962], ["Si", 0.3333, 0.6667, 0.3962], ["Si", 0.3333, 0.1667, 0.3962], ["Si", 0.5, 0.5, 0.3962], ["Si", 0.6667, 0.8333, 0.3962], ["Si", 0.5, 1.0, 0.3962], ["Si", 0.6667, 0.3333, 0.3962], ["Si", 0.8333, 0.6667, 0.3962], ["Si", 0.8333, 0.1667, 0.3962], ["C", 0.1667, 0.6667, 0.3818], ["C", 0.3333, 0.0, 0.3818], ["C", 0.1667, 0.1667, 0.3818], ["C", 0.3333, 0.5, 0.3818], ["C", 0.5, 0.8333, 0.3818], ["C", 0.5, 0.3333, 0.3818], ["C", 0.6667, 0.6667, 0.3818], ["C", 0.8333, 0.0, 0.3818], ["C", 0.6667, 0.1667, 0.3818], ["C", 0.8333, 0.5, 0.3818], ["C", 0.0, 0.8333, 0.3818], ["C", 0.0, 0.3333, 0.3818], ["H", 0.1667, 0.6667, 0.3574], ["H", 0.3333, 0.0, 0.3574], ["H", 0.1667, 0.1667, 0.3574], ["H", 0.3333, 0.5, 0.3574], ["H", 0.5, 0.8333, 0.3574], ["H", 0.5, 0.3333, 0.3574], ["H", 0.6667, 0.6667, 0.3574], ["H", 0.8333, 0.0, 0.3574], ["H", 0.6667, 0.1667, 0.3574], ["H", 0.8333, 0.5, 0.3574], ["H", 0.0, 0.8333, 0.3574], ["H", 0.0, 0.3333, 0.3574], ["Si", 0.9976, 0.5003, 0.0008], ["Si", 0.1597, 0.8296, 0.9993], ["Si", 0.002, 0.0017, 0.9988], ["Si", 0.1744, 0.3353, 0.9984], ["Si", 0.3342, 0.6729, 0.9983], ["Si", 0.33, 0.1645, 0.0032], ["Si", 0.5029, 0.5003, 0.0017], ["Si", 0.6658, 0.8261, 0.9979], ["Si", 0.4974, 0.001, 0.0001], ["Si", 0.6663, 0.3338, 0.003], ["Si", 0.8313, 0.6649, 0.001], ["Si", 0.8339, 0.1688, 0.9989], ["C", 0.165, 0.6664, 0.014], ["C", 0.3287, 0.996, 0.0145], ["C", 0.1655, 0.1678, 0.015], ["C", 0.3356, 0.5042, 0.0132], ["C", 0.5033, 0.8358, 0.0132], ["C", 0.4986, 0.332, 0.0159], ["C", 0.6669, 0.6657, 0.0152], ["C", 0.8316, 0.9992, 0.0119], ["C", 0.6666, 0.1655, 0.0145], ["C", 0.8328, 0.5003, 0.0161], ["C", 0.9975, 0.8334, 0.0143], ["C", 0.0037, 0.3339, 0.0127], ["Si", 0.1663, 0.6667, 0.0572], ["Si", 0.3318, 0.9984, 0.0577], ["Si", 0.1659, 0.167, 0.0577], ["Si", 0.3334, 0.501, 0.057], ["Si", 0.5011, 0.834, 0.0568], ["Si", 0.4999, 0.3334, 0.0584], ["Si", 0.6668, 0.6669, 0.0579], ["Si", 0.8324, 0.9997, 0.0564], ["Si", 0.6667, 0.1657, 0.0576], ["Si", 0.8335, 0.5006, 0.0583], ["Si", 0.9997, 0.8334, 0.0573], ["Si", 0.0013, 0.3335, 0.0569], ["C", 0.1667, 0.5, 0.0718], ["C", 0.3333, 0.8333, 0.0718], ["C", 0.1667, 1.0, 0.0718], ["C", 0.3333, 0.3333, 0.0718], ["C", 0.5, 0.6667, 0.0718], ["C", 0.5, 0.1667, 0.0718], ["C", 0.6667, 0.5, 0.0718], ["C", 0.8333, 0.8333, 0.0718], ["C", 0.6667, 1.0, 0.0718], ["C", 0.8333, 0.3333, 0.0718], ["C", 0.0, 0.6667, 0.0718], ["C", 0.0, 0.1667, 0.0718], ["Si", 0.1667, 0.5, 0.1151], ["Si", 0.3333, 0.8333, 0.1151], ["Si", 0.1667, 1.0, 0.1151], ["Si", 0.3333, 0.3333, 0.1151], ["Si", 0.5, 0.6667, 0.1151], ["Si", 0.5, 0.1667, 0.1151], ["Si", 0.6667, 0.5, 0.1151], ["Si", 0.8333, 0.8333, 0.1151], ["Si", 0.6667, 1.0, 0.1151], ["Si", 0.8333, 0.3333, 0.1151], ["Si", 0.0, 0.6667, 0.1151], ["Si", 0.0, 0.1667, 0.1151], ["C", 0.1667, 0.6667, 0.1295], ["C", 0.3333, 0.0, 0.1295], ["C", 0.1667, 0.1667, 0.1295], ["C", 0.3333, 0.5, 0.1295], ["C", 0.5, 0.8333, 0.1295], ["C", 0.5, 0.3333, 0.1295], ["C", 0.6667, 0.6667, 0.1295], ["C", 0.8333, 0.0, 0.1295], ["C", 0.6667, 0.1667, 0.1295], ["C", 0.8333, 0.5, 0.1295], ["C", 0.0, 0.8333, 0.1295], ["C", 0.0, 0.3333, 0.1295], ["Si", 0.1667, 0.6667, 0.1727], ["Si", 0.3333, 0.0, 0.1727], ["Si", 0.1667, 0.1667, 0.1727], ["Si", 0.3333, 0.5, 0.1727], ["Si", 0.5, 0.8333, 0.1727], ["Si", 0.5, 0.3333, 0.1727], ["Si", 0.6667, 0.6667, 0.1727], ["Si", 0.8333, 0.0, 0.1727], ["Si", 0.6667, 0.1667, 0.1727], ["Si", 0.8333, 0.5, 0.1727], ["Si", 0.0, 0.8333, 0.1727], ["Si", 0.0, 0.3333, 0.1727], ["C", 1.0, 0.5, 0.1869], ["C", 0.1667, 0.8333, 0.1869], ["C", 0.0, 0.0, 0.1869], ["C", 0.1667, 0.3333, 0.1869], ["C", 0.3333, 0.6667, 0.1869], ["C", 0.3333, 0.1667, 0.1869], ["C", 0.5, 0.5, 0.1869], ["C", 0.6667, 0.8333, 0.1869], ["C", 0.5, 1.0, 0.1869], ["C", 0.6667, 0.3333, 0.1869], ["C", 0.8333, 0.6667, 0.1869], ["C", 0.8333, 0.1667, 0.1869], ["Si", 1.0, 0.5, 0.2302], ["Si", 0.1667, 0.8333, 0.2302], ["Si", 0.0, 0.0, 0.2302], ["Si", 0.1667, 0.3333, 0.2302], ["Si", 0.3333, 0.6667, 0.2302], ["Si", 0.3333, 0.1667, 0.2302], ["Si", 0.5, 0.5, 0.2302], ["Si", 0.6667, 0.8333, 0.2302], ["Si", 0.5, 1.0, 0.2302], ["Si", 0.6667, 0.3333, 0.2302], ["Si", 0.8333, 0.6667, 0.2302], ["Si", 0.8333, 0.1667, 0.2302], ["C", 0.1667, 0.6667, 0.2447], ["C", 0.3333, 0.0, 0.2447], ["C", 0.1667, 0.1667, 0.2447], ["C", 0.3333, 0.5, 0.2447], ["C", 0.5, 0.8333, 0.2447], ["C", 0.5, 0.3333, 0.2447], ["C", 0.6667, 0.6667, 0.2447], ["C", 0.8333, 0.0, 0.2447], ["C", 0.6667, 0.1667, 0.2447], ["C", 0.8333, 0.5, 0.2447], ["C", 0.0, 0.8333, 0.2447], ["C", 0.0, 0.3333, 0.2447], ["H", 0.1667, 0.6667, 0.2691], ["H", 0.3333, 0.0, 0.2691], ["H", 0.1667, 0.1667, 0.2691], ["H", 0.3333, 0.5, 0.2691], ["H", 0.5, 0.8333, 0.2691], ["H", 0.5, 0.3333, 0.2691], ["H", 0.6667, 0.6667, 0.2691], ["H", 0.8333, 0.0, 0.2691], ["H", 0.6667, 0.1667, 0.2691], ["H", 0.8333, 0.5, 0.2691], ["H", 0.0, 0.8333, 0.2691], ["H", 0.0, 0.3333, 0.2691], ["O", 0.3365, 0.6978, 0.9622], ["Be", 0.1678, 0.0643, 0.8412], ["Al", 0.1449, 0.6378, 0.7514], ["Be", 0.6006, 0.1731, 0.6804], ["O", 0.6462, 0.5848, 0.9114], ["Be", 0.031, 0.8186, 0.7513], ["Be", 0.4532, 0.2072, 0.8497], ["O", 0.3055, 0.2964, 0.765], ["O", 0.2966, 0.8515, 0.8203], ["Be", 0.9636, 0.329, 0.6825], ["Be", 0.1683, 0.8245, 0.8406], ["Be", 0.7325, 0.5818, 0.8752], ["O", 0.1181, 0.1379, 0.8169], ["Al", 0.6962, 0.3245, 0.741], ["O", 0.6935, 0.7104, 0.7127], ["Be", 0.986, 0.7676, 0.8891], ["Al", 0.4894, 0.5295, 0.8872], ["O", 0.3155, 0.062, 0.7864], ["O", 0.8407, 0.1974, 0.9608], ["O", 0.7104, 0.8433, 0.6618], ["O", 0.4816, 0.2587, 0.9228], ["O", 0.7818, 0.1953, 0.8738], ["O", 0.0286, 0.2618, 0.9135], ["O", 0.0125, 0.482, 0.6643], ["O", 0.1573, 0.1658, 0.7139], ["O", 0.5181, 0.9266, 0.8578], ["Be", 0.6799, 0.885, 0.9309], ["Be", 0.8406, 0.0055, 0.6763], ["O", 0.1557, 0.7869, 0.6641], ["O", 0.2897, 0.623, 0.7634], ["Be", 0.4565, 0.8012, 0.8846], ["Be", 0.4628, 0.9339, 0.8252], ["O", 0.2934, 0.738, 0.9023], ["O", 0.0123, 0.5201, 0.8217], ["O", 0.1841, 0.3335, 0.6629], ["O", 0.6789, 0.3322, 0.966], ["O", 0.8368, 0.9894, 0.9219], ["Al", 0.9709, 0.2929, 0.8775], ["Be", 0.7198, 0.3015, 0.8806], ["O", 0.7402, 0.4826, 0.7177], ["O", 0.8052, 0.4728, 0.8695], ["Be", 0.6714, 0.6297, 0.9461], ["O", 0.8113, 0.0698, 0.81], ["O", 0.8549, 0.1759, 0.6636], ["Be", 0.8734, 0.8621, 0.7725], ["O", 0.854, 0.7382, 0.8676], ["Be", 0.391, 0.1172, 0.8932], ["O", 0.3349, 0.1699, 0.9657], ["O", 0.2992, 0.1589, 0.6639], ["O", 0.7367, 0.8798, 0.7627], ["O", 0.0807, 0.9001, 0.8332], ["O", 0.9999, 0.0338, 0.6638], ["Be", 0.6758, 0.6902, 0.6777], ["O", 0.5818, 0.4965, 0.8566], ["O", 0.5166, 0.031, 0.664], ["O", 0.0449, 0.9061, 0.911], ["O", 0.7773, 0.3537, 0.9177], ["Al", 0.7067, 0.8834, 0.8026], ["Be", 0.1658, 0.1644, 0.6783], ["O", 0.5609, 0.0682, 0.8025], ["O", 0.0412, 0.3092, 0.7858], ["O", 0.963, 0.495, 0.7635], ["O", 0.4773, 0.0072, 0.9625], ["Be", 0.9731, 0.6501, 0.9497], ["O", 0.3341, 0.4032, 0.9106], ["O", 0.6644, 0.7907, 0.9609], ["Be", 0.0805, 0.015, 0.7266], ["Be", 0.8312, 0.3445, 0.9516], ["O", 0.8521, 0.7101, 0.7585], ["Be", 0.9134, 0.8105, 0.8369], ["O", 0.3015, 0.1236, 0.8641], ["Be", 0.9581, 0.3433, 0.761], ["Be", 0.977, 0.5492, 0.8545], ["Be", 0.6209, 0.0782, 0.8686], ["Be", 0.4746, 0.3806, 0.77], ["O", 0.7941, 0.9981, 0.7106], ["O", 0.7853, 0.6262, 0.6642], ["Be", 0.1577, 0.6353, 0.678], ["Be", 0.8985, 0.4923, 0.9005], ["Be", 0.7194, 0.128, 0.7937], ["O", 0.5244, 0.7619, 0.8099], ["O", 0.0176, 0.0122, 0.9624], ["O", 0.0584, 0.8686, 0.7162], ["O", 0.4584, 0.6614, 0.8712], ["Al", 0.3883, 0.8396, 0.9349], ["O", 0.5132, 0.2819, 0.8201], ["O", 0.0297, 0.4793, 0.8838], ["O", 0.7697, 0.5239, 0.806], ["O", 0.1324, 0.8095, 0.9614], ["O", 0.3375, 0.4559, 0.7174], ["O", 0.9568, 0.3097, 0.7173], ["O", 0.5546, 0.2935, 0.7639], ["Be", 0.9012, 0.1449, 0.933], ["O", 0.2116, 0.3391, 0.9609], ["O", 0.9698, 0.4982, 0.9634], ["Al", 0.4149, 0.6033, 0.7842], ["Be", 0.9109, 0.5204, 0.7963], ["O", 0.5204, 0.4929, 0.964], ["Al", 0.1952, 0.1276, 0.7828], ["O", 0.9828, 0.6453, 0.9149], ["Al", 0.3839, 0.3368, 0.9435], ["O", 0.1441, 0.6715, 0.7117], ["O", 0.1405, 0.7876, 0.768], ["Be", 0.4882, 0.1705, 0.7924], ["O", 0.6558, 0.1874, 0.7128], ["Al", 0.3364, 0.4938, 0.6808], ["Be", 0.7254, 0.8529, 0.7283], ["O", 0.3023, 0.6326, 0.6644], ["Be", 0.6393, 0.3388, 0.9325], ["O", 0.5501, 0.1813, 0.8745], ["Al", 0.793, 0.1499, 0.7244], ["O", 0.3103, 0.5261, 0.819], ["Be", 0.2536, 0.8987, 0.7904], ["O", 0.553, 0.5485, 0.7787], ["O", 0.5083, 0.5446, 0.6628], ["O", 0.3239, 0.9913, 0.9198], ["Be", 0.4154, 0.1046, 0.9454], ["O", 0.0864, 0.7166, 0.8658], ["Be", 0.432, 0.6552, 0.8371], ["Be", 0.7379, 0.4794, 0.6826], ["O", 0.8149, 0.8, 0.8083], ["Be", 0.7586, 0.6308, 0.7298], ["Be", 0.1239, 0.7965, 0.6986], ["Be", 0.6289, 0.4383, 0.8277], ["Al", 0.1203, 0.4357, 0.8161], ["Be", 0.9922, 0.1814, 0.8138], ["O", 0.6692, 0.3317, 0.6641], ["O", 0.7797, 0.2194, 0.7623], ["Be", 0.9598, 0.9577, 0.9301], ["Be", 0.1628, 0.9085, 0.9309], ["O", 0.5509, 0.8801, 0.9159], ["O", 0.0423, 0.2924, 0.8429], ["Be", 0.26, 0.31, 0.7317], ["Be", 0.7336, 0.629, 0.7882], ["Be", 0.1362, 0.6535, 0.8931], ["O", 0.8257, 0.6546, 0.963], ["O", 0.0381, 0.9822, 0.7622], ["Be", 0.1818, 0.355, 0.9259]]}, "definitions": "The barrier for holes is the channel's valence edge less the insulator's, and that for electrons is the insulator's conduction edge less the channel's. By our own rule, the glass's valence edge passes over one filled level for every 20 anions, which in oxides usually puts it 0.2 to 0.7 eV under the highest, and with nitrogen can put it further. Its conduction edge passes over up to as many empty levels that are spread over fewer than ten atoms.", "run_times": ["r²SCAN and HSE06 on the channel's crystal (8 atoms): 8 s on 16 vCPUs (Intel Xeon).", "melt, quench and vibrations of the glass with PET-MAD, 6 runs (147 atoms): 2,526 to 6,368 s each on 4 vCPUs (AMD EPYC).", "r²SCAN relaxation of the glass in the DFT code, 6 runs (147 atoms): 114 to 233 s each on 16 vCPUs (AMD EPYC).", "levels of the glass in the DFT code, once with HSE06 and twice with dielectric-dependent PBE0, 6 runs (147 atoms): 139 to 283 s each on 16 vCPUs (AMD EPYC, Intel Xeon).", "melt and quench of the insulator on the channel with PET-MAD, 10 runs (306 atoms): 818 to 2,389 s each on 16 vCPUs (AMD EPYC, Intel Xeon).", "r²SCAN relaxation of the stack in the DFT code, 10 runs (402 atoms): 170 to 422 s each on 16 vCPUs (AMD EPYC, Intel Xeon)."]}